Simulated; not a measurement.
{"formula": "CdS", "space_group": "P6_3mc", "property": "point defect", "of": {"defect": "Co on Cd's site"}, "method": {"name": "HSE06 supercell at one k-point, with the atoms relaxed from where r²SCAN+rVV10 left them after a search in PBEsol, and corrected for its size, with r²SCAN+rVV10's changes of energy in a larger supercell of 96 atoms", "program": "VASP 6.6.1, with our DFT code for the band gap and the permittivities, and pydefect 0.10.1 for the correction", "known_error": "Twelve levels of V to Ni in five semiconductors, none an oxide or halide, lay 0.2 eV too near the valence band on average and up to 0.75; those tests had no larger supercell and no relaxation in the hybrid."}, "notes": ["Charges from +3 to −1 were calculated, in a supercell of 48 atoms whose images lie 10.7 Å apart. There, at one mean-value k-point, away from Γ, VASP relaxed 25 defect structures with PBEsol, and then, with r²SCAN+rVV10, the best at each charge that the defect held. A relaxation stops, often at its first step in the second functional, once it is predicted to gain under 4 meV more in the first or 8 meV in the second, and that gain is counted. One that runs out of steps may have up to 50 meV left. The size correction (after Kumagai and Oba) uses a static permittivity of 8.5 to 9.1 by axis.", "Where Co has a partly filled d or f shell, its levels are less sure, since its starting structures and spins are r²SCAN's, and a hybrid too can misplace such a shell.", "The remaining notes are on the crystal's structure and ground state.", "The gap in r²SCAN+rVV10 is typically 20 to 30% too narrow, by our tests."], "caution": "Some of these results are doubtful; see the notes after them.", "structure": {"cell": {"a": 4.145, "c": 6.733}, "sites": [["Cd", "2b", "1/3", "2/3", 0], ["S", "2b", "1/3", "2/3", 0.377]], "relaxed_in": "r²SCAN+rVV10", "starting_structure": "a measured one from the Crystallography Open Database"}, "values": {"host_band_gap_eV": 2.23, "stable_charges": [0], "transition_levels": []}, "ground_state": {"method": "r²SCAN+rVV10", "program": "our DFT code", "energy_above_hull_meV_per_atom": 0, "magnetic_order": "none"}, "notes_on_the_results": {"notes": ["VASP then relaxed the perfect cell and five of the defect's structures in HSE06, on the same lattice but without dispersion forces. The perfect cell's atoms hardly moved. The valence-band top is the perfect cell's highest level, moved by r²SCAN's step from its k-point to the true top, and the gap of 2.2 eV is HSE06's by our DFT code.", "With r²SCAN+rVV10, VASP also relaxed the states that are stable or nearly so in a larger supercell, of 96 atoms whose images lie 13.5 Å apart, and corrected them likewise. That changed their energies by −0.02 eV at +1 and −0.02 eV at 0. HSE06 wasn't run in that cell, and its energies at those charges are given the same changes.", "The defect is neutral at every Fermi level, with no level found in the gap. No positive state was found to be stable in the gap (though the crossing (+1/0) lies only 0.30 eV inside the valence band). No negative state was found to be stable in the gap.", "Counting from the valence-band top, the study from r²SCAN+rVV10's energies, in the same gap, has (+1/0) at 0.22 eV.", "At a charge of 0, with three unpaired electrons and 94% of the atoms' spin on one Co, it has 4 S at 2.35 Å, where Cd had 4 S at 2.53 Å.", "In HSE06 some of the charge is in a band at a charge of +2, so that state is left out.", "The defect's own relaxation in HSE06 gained 0.06 eV at +3, 0.03 eV at +1, 0.03 eV at 0 and 0.05 eV at −1.", "Places off the site weren't searched at a charge of +1, and so small an ion may lie lower at one. Only the nearest neighbours are listed, so longer bonds may be left out."]}, "run_times": {"this_property": ["Our DFT code, r²SCAN single point, 2 runs (4 atoms): 6 s (144 k-points) and 8 s (486 k-points) on 4 vCPUs (AMD EPYC).", "Our DFT code, r²SCAN single point with band energies, 3 runs (4 atoms): from 5 s (144 k-points, bands at 3 k-points) to 6 s (245 k-points, bands at 4 k-points) on 4 vCPUs (AMD EPYC), summing to 17 s.", "Our DFT code, HSE06 single point (4 atoms, 144 k-points): 10 s on 16 vCPUs (AMD EPYC).", "Our DFT code, r²SCAN DFPT Γ-point phonons, permittivity and Born charges with their ground state (4 atoms, 196 k-points, 600-point k-mesh for the density and further k-points of its own for the field's response): 61 s on 4 vCPUs (AMD EPYC).", "pydefect, finite-size charge corrections, 33 runs: 2 to 4 s each on 4 vCPUs, summing to 74 s.", "Its runs, timed or not, include those on the perfect crystal, and the semilocal search for the defect's structures."]}}